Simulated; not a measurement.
{"formula": "ZnMn2Se4", "space_group": "Fd-3m", "property": "optical response and colour of a metal", "method": {"name": "r²SCAN", "program": "dft", "known_error": "In our tests on 21 metals, its reflectance near 633 nm missed the measured one by 4 percentage points in the median, but by 19 to 28 in copper, TiN and AuAl₂, and in an earlier test by 38 in VN."}, "notes": ["The spectrum is that of independent particles, without local fields or spin–orbit coupling. The free electrons' damping isn't calculated, but taken as 0.1 eV. The transitions between bands are smeared by 0.1 eV, and their lifetimes, which would smooth peaks and dips, are left out.", "A reflectance is a flat surface's at normal incidence, and the colour is that of its mirror reflection in daylight. They and ε are means over polarisations. The film is free-standing and has that mean ε, and the sunlight is AM1.5G. The sphere is far smaller than the wavelength, and a value for a range is a mean over photon energy. The dip is the lowest clear local minimum from 390 to 750 nm, and its place is only rough.", "These are the figures of the magnetic order that is given, and can change much with that order. The plasma energy and colour can be far off if the moments are false.", "The lowest plasmon is taken as the first energy at which ε₁ rises through zero with an ε₂ under 2, or under 5 if that zero is sharp. The strongest peak of energy loss can lie far higher. Over 8 eV ε₁ often grazes zero, so the plasmon can be many eV wide, and another zero could have counted. Its energy hasn't been tested against measurement.", "The remaining notes are on the crystal's structure and ground state.", "Without a U, r²SCAN can turn an insulating sulfide or selenide with moments into a metal, as r²SCAN did GaV₄S₈ in our tests, though most such metals had no gap in HSE06 either.", "r²SCAN can give a metal moments that are too large, or that the real one lacks, and can choose the wrong order."], "caution": "The crystal's structure or ground state is in some doubt; see the notes after the results.", "structure": {"origin_choice": 2, "cell": {"a": 10.656}, "sites": [["Zn", "8a", 0.125, 0.125, 0.125], ["Mn", "16d", 0.5, 0.5, 0.5], ["Se", "32e", 0.2578, 0.2578, 0.2578]], "relaxed_in": "r²SCAN", "starting_structure": "a calculated one from the Materials Project"}, "values": {"unscreened_plasma_energy_of_free_electrons_eV": 2.35, "lowest_plasmon_eV": 17.99, "interband_onset_eV": null, "reflectance_percent": {"450 nm": 26, "550 nm": 20, "633 nm": 25, "650 nm": 24}, "permittivity_at_633_nm": {"ε1": 2.9, "ε2": 5.3}, "dip_in_reflectance": {"wavelength_nm": 700, "reflectance_percent": 19}, "interband_ε2": {"0.5 eV": 35, "0.75 eV": 23, "1 eV": 13, "1.25 eV": 11, "1.5 eV": 4.8, "2 eV": 5.0, "3 eV": 5.2, "5 eV": 5.3}, "colour_CIELAB": {"L*": 53, "a*": 5, "b*": -7, "C*": 8}, "sunlight_absorbed_by_an_opaque_piece_percent": 62, "daylight_through_a_10_nm_film_percent": 64, "absorption_of_a_small_sphere_in_water_um2_per_um3": {"400 to 700 nm": 15, "700 to 1350 nm": 17}, "mean_interband_ε2_from_800_to_2500_nm": 16}, "ground_state": {"method": "r²SCAN", "program": "dft", "energy_above_hull_meV_per_atom": 33, "magnetic_order": "ferromagnetic"}, "notes_on_the_results": {"notes": ["The DFT code found the electrons' ground state again for the spectrum, with its own PAW datasets, at the structure that an earlier build had relaxed. The spectrum's ε₁ includes, at each photon energy, the part from the empty bands above those that are summed, and from the atoms' cores where their datasets allow that.", "The mean ε₁ first rises through zero at 1.63 eV, but with an ε₂ of 3.9 that is too damped to count as a plasmon. With such a loss a zero counts only if its width is under a fifth of its energy, and this one's width is 0.47 eV. The lowest zero that is sharp, or has little loss, is the plasmon at 17.99 eV.", "Up to 8 eV, the mean ε₂ of the transitions between bands has a local peak of 7.8 at 4.0 eV. It is already over 1 at 0.3 eV, the lowest energy that is looked at, so no onset is given. A clear window, in which it stays under 1 just above the plasmon, is looked for only where the plasmon lies under 5 eV.", "Between 0.5 and 5 eV, a small sphere of it in water absorbs with its most prominent peak at 1.52 eV, where its cross-section for each volume is 31 μm² per μm³ and ε is −2.0 + 4.7i. By 5 eV that cross-section has risen further, to 44. The sphere's plasmon needs ε₁ near −3.5 and a small ε₂.", "The remaining notes are on the crystal's structure and ground state.", "The Mn ions lie on a symmetry axis and, by a rough count from the net moment, may have their d level partly filled, and no run started from a Jahn–Teller distortion that alternates from ion to ion. So r²SCAN could have missed a gap that needs such a distortion, or an order of the orbitals or charges."]}, "run_times": {"this_property": ["r²SCAN single point with independent-particle optics (14 atoms, 7×7×7 k-mesh, 106 empty bands, k·p interpolation between the k-points, spin-polarised): 67 s on 16 vCPUs (Intel Xeon)."]}}